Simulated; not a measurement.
{"formula": "Tl2InUI6", "space_group": "R3", "property": "Bader charges", "method": {"name": "r²SCAN+U (U = 1 eV on uranium), with Bader's analysis of the density", "program": "our DFT code", "known_error": "In our tests on over 100 crystals, our DFT code's and VASP's mean charges of an element differed by 0.01 e in the median, and by about 0.3 e at most, in perchlorates, where our DFT code's match a calculation with all the electrons."}, "notes": ["A Bader charge is not an oxidation state: in a salt it's usually smaller, and in an alloy it also counts how the atoms share the space.", "Our own script averages the atoms' charges, and gives any maximum of the density on a bond between two like atoms of a non-metal or metalloid to those atoms.", "The values leave out spin–orbit coupling.", "The remaining notes are on the crystal's structure and ground state.", "The ground state's moments on uranium are the spins alone, without the orbital moments that spin–orbit coupling brings. The real moments on uranium, and their order, may be quite different, or they may vanish.", "In our tests on UO₂, CeO₂ and CeF₃, the gap in r²SCAN+U was about 1 to 3 eV too narrow (against the measured gaps in Chen and Kaltsoyannis, J. Phys. Chem. C 126, 11426, 2022; Lukens et al., Chemical Science, 2023; and Itoh et al., Journal of Luminescence, 2009).", "With spin–orbit coupling a gap in r²SCAN+U is usually too narrow, so it needn't be nearer the real one than the gap without.", "r²SCAN+U can choose the wrong magnetic order, or give one to a crystal that really has none."], "caution": "The crystal's structure or ground state is in some doubt; see the notes after the results.", "values": {"mean_charges_e": {"Tl": 0.64, "In": 0.68, "U": 1.88, "I": -0.64}, "mean_basin_volumes_Å3": {"Tl": 35.3, "In": 33.2, "U": 24.6, "I": 54.4}}, "structure": {"cell": {"a": 8.664, "c": 22.364}, "sites": [["Tl", "3a", 0, 0, 0], ["Tl", "3a", 0, 0, 0.4885], ["In", "3a", 0, 0, 0.1964], ["U", "3a", 0, 0, 0.6888], ["I", "9b", 0.009, 0.3866, 0.4321], ["I", "9b", 0.0525, 0.6805, 0.268]], "relaxed_in": "r²SCAN+U (U = 1 eV on uranium)", "starting_structure": "a calculated one from the Alexandria database"}, "ground_state": {"method": "r²SCAN+U", "program": "our DFT code", "energy_above_hull_meV_per_atom": 40, "magnetic_order": "ferromagnetic", "kind_of_order_is_decided_in_this_method": false}, "notes_on_the_results": {"notes": ["The basins leave out 6% of the cell, where the density is under 0.001 electrons per bohr³.", "The remaining notes are on the crystal's structure and ground state.", "The magnetic order is undecided, since the lowest states are too close to rank with confidence. The spins lie 8.7 Å or more apart and hardly couple, so they would be paramagnetic at all but the lowest temperatures.", "The gap depends on the order: in r²SCAN+U and on the same k-points, another state, with opposed spins and no net moment, has a gap that is 0.17 eV wider."]}, "run_times": {"this_property": ["Our DFT code, r²SCAN+U single point with Bader charges (10 atoms, 128 k-points, spin-polarised): 78 s on 16 vCPUs (Intel Xeon)."]}}